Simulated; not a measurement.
{"film": "amorphous In–Hf–Zn oxide (In:Hf:Zn = 3:1:2)", "defect": "one added H", "series": "Added H atoms in amorphous In–Hf–Zn oxide (In:Hf:Zn = 3:1:2), from site to site", "method": "Plane-wave PAW DFT in our DFT code, at the one k-point (¼, ¼, ¼) and at the film's own fixed lattice. r²SCAN found the structures, with the middle of a smooth cutoff at 330 eV in the searches and then at 540 eV. HSE06, DD-PBE0 and HISS are single points at those structures, at 510 eV. DD-PBE0 has 1/ε∞ = 0.251 of exact exchange, by the film's calculated ε∞, and HISS is a double range-separated hybrid. An even number of electrons was relaxed without spin, and then tested for a lower magnetic state in r²SCAN, but in the hybrids only at saddles with a narrow gap. \"HSE06, relaxed\" is no single point, but has each structure converged again in HSE06. At each charge DFT relaxed starting structures about the site, and for a full shell that stayed there a learned potential proposed more. The lowest form at the site was taken, which needn't be the lowest in the cell. Where hops were searched, it then settled, step by step, into any lower minimum that it reaches with its electrons kept, either over less than 0.2 eV or, if that minimum is no hop away, by a way no higher than its lowest hop. Values are for the settled form unless they say otherwise. H was searched throughout one sphere, of radius 3.5 Å about an O, so its forms lie at different places. At +1 it's a hydroxyl. At −1 it was searched as H⁻ on metal, and separately as a hydroxyl beside two electrons that metals trap within 4.2 Å of the H, and a level takes the lower of those in each method unless it says otherwise. That second search mostly began by drawing two metals together as the O between them made way, or by making room for a lone pair on any Sn, Sb or Ge. It had no learned potential, hops or settling, so how fast its form arises is unknown, and charge 0 wasn't started from it. A hop moves an O or H by over 1.5 Å to another site, or changes what an H is bonded to. It keeps any trapped electrons at every minimum and saddle on its way, and in r²SCAN has a barrier back of at least 0.15 eV. Its barrier is r²SCAN's highest saddle over the start, with no zero-point energy or correction for images. Where it has several, those within 0.1 eV of that one were tested too, and some lower ones, as where its prefactor is large. Its rate adds the waiting time over any of them that lengthens the wait by a quarter or more in some method. An untested one may still be the slowest. A rate is along that one way, and counts no time in any minimum but the start. A hop's end may fall further. A single hop may be undone, so these aren't the activation energies of diffusion. Climbing-image nudged elastic bands (NEBs) ran towards the likeliest neighbouring minima. A saddle was sought at each hump, and any that converged was relaxed down both sides, until saddles, or NEBs with no hump, joined the two ends, or a few rounds had run. The lowest hops found are given, with each sort of end in turn. Rates are from harmonic transition-state theory with quantum modes and no thermal expansion, times Skodje and Truhlar's tunnelling factor for a parabolic barrier. A prefactor is one saddle's rate divided by exp(−barrier/kT), so it includes the zero-point energy, which the barrier leaves out. Every method's rate has r²SCAN's prefactor, in which any other mode within 15 cm⁻¹ of zero counts as 15. The modes are the whole cell's, at the lower cutoff. Structures and charges are r²SCAN's. A metal counts as bonded to O and to H within 2.65 and 2.45 Å for In, 2.75 and 2.45 Å for Hf and 2.5 and 2.25 Å for Zn. A bond to O is broken or made if it passes that by 0.15 Å on both sides. Coordinates are in Å from the O, the vacant site, the H or the middle of two H.", "film's_making": "The film is modelled by 6 cubic and periodic cells of 145 atoms, with no surface and no hydrogen of their own. They're fully oxidised (In at +3, Hf at +4, Zn at +2), so no cation dopes them, and they have no carriers. A learned potential cooled each from a melt, at 30 K/ps from 1,900 to 700 K, at no pressure. Its cations began mixed at random, and cells so small can't show whether they would separate. 1 more of this film's cells was dropped for beginning to crystallise. r²SCAN relaxed the cells to zero pressure, though a cube keeps a shear stress, mostly of 1 to 2 GPa, and aged them: it put a vacancy (neutral, and +2) or a proton at each O, or a hydride beside each metal atom, relaxed, undid that and relaxed again, and kept forms that were over 0.04 eV lower with no O–O or metal–metal bond. A wider search can still find lower ones. A sputtered or ALD film isn't made so, and its structure may differ.", "known_errors": "A random sample of defects was repeated, across some tens of amorphous oxides of In or Sn with various other cations. At the same structures, 55 r²SCAN barriers differed in VASP by 0.04 eV (root mean square; 5% of their mean). Against the RPA at the same structures, 227 barriers differed by 14% of their mean in r²SCAN, 8% in HSE06, 7% in DD-PBE0 and 18% in HISS (root mean squares). On average r²SCAN's were 7% lower, and HISS's 7% higher. The following tests are of the same methods in amorphous In–Ga–Zn oxides, and not in this film. At 34 sites r²SCAN's search was repeated with twice the effort and another seed. Of their 50 lowest barriers, 37 stayed within 0.05 eV. The rest moved by a median of 24%, and three several-fold, mostly as the defect began in another form. At the full cutoff and with opposite finite differences, 12 hops' r²SCAN prefactors moved by 0.08 of a decade (root mean square; 20%), but the harmonic approximation itself wasn't tested. Converged again in cells eight times as large, in r²SCAN at the lower cutoff, 61 barriers moved by 0.10 eV (root mean square; 12% of their mean), and most where the defect rearranges the film widely. Nine more had saddles whose filled level lay over r²SCAN's conduction edge or within 0.3 eV of it, and at least four of those ionised. Even with their electrons kept at the defect, the nine fell by 25% on average (17% in HSE06 at those structures), and two by over 75%. ", "lab_check": "Nothing that this method gives for defects in this film has been checked against measurements. Against six measured amorphous oxides with Sn or Mg, HSE06's gaps were on average 31% too narrow, and HISS's and DD-PBE0's 12 and 15% off (root mean squares). What follows is of the same method in oxides of In, Ga and Zn alone. We found no measurement of single hops in a film, or of H⁻'s, so only H⁺'s long-range diffusion was tested. For H⁺ in crystalline In₂O₃, HSE06's diffusivity at 450 °C was 6 times the measured one, within our bar of 30 times, but its activation energy was 44% (0.21 eV) too high, which misses our bar of 25%. In amorphous InGaZnO₄, HSE06's diffusivity (a geometric mean of eight cells) was off from four measured ones by a factor of 12 (from the logarithms' root mean square), within the bar of 30, being about 12 times too low at 100 °C and 19 times too high at 400. Its activation energy was 54% (0.44 eV) over the slope through those four, which misses the bar of 25%, and the other methods' were 46 to 68% over. The search was widened after the first comparison, in which HSE06 had a factor of 14 and 61%. The four are from one study, by way of a later paper's figure, of films rich in H whose ratio we took to be 1:1:1, and don't lie on one line: deuterium's slope up to 200 °C is 0.89 eV, and H's from 300 °C is 1.29. In crystalline ZnO, where we set no bar as measured slopes disagree, HSE06's diffusivity at 300 °C was about 85 times two measured ones, which traps may lower. Models of films' anneals and transistors' drift that were built on like calculations have missed their tests against measurements.", "cell": {"atoms": "In30 Hf10 Zn20 O85", "side_Å": 12.23, "film's_density_g/cm³": 7.16}, "site": "cell 6, site 61, an O that was chosen at random, apart from its cell's others", "charges": [{"charge": "+1", "start": {"hydrogen_is": "a hydroxyl", "hydrogen": [{"nearest_O_Å": 0.976, "next_O_Å": 1.95, "between_those_O_Å": 2.6, "nearest_O's_metals": "Zn at 1.99 Å (5 O), Zn at 2.10 Å (5 O), In at 2.28 Å (6 O)", "Bader_charge_e": 0.59}]}, "search": "20 relaxations at neighbouring places, 45 NEBs and 57 saddles", "hops": [{"hop": "the proton moves to another O", "saddles_on_the_way": 1, "H_moves_Å": [1.71], "film's_change": {"furthest_move": "O by 0.53 Å", "move_over_0.5_Å": "1 O", "bonds_made": "1 Zn–O"}, "saddle": {"its_unstable_mode_moves_most": "H", "hydrogen": [{"nearest_O_Å": 1.148, "next_O_Å": 1.31, "between_those_O_Å": 2.45, "nearest_O's_metals": "Zn at 2.05 Å (4 O), Hf at 2.11 Å (7 O), Hf at 2.36 Å (7 O)", "Bader_charge_e": 0.62}], "atoms_within_3.5_Å_of_the_moving_H_xyz": "H 0.00 0.00 0.00; O -1.13 0.19 -0.13; O 1.29 -0.07 0.17; Zn -0.56 1.67 -1.43; In 1.38 -1.95 1.17; O -0.69 0.20 -2.61; O -0.50 -1.41 2.30; Zn 2.05 1.07 1.52; Hf -2.34 -0.27 1.53; In 0.17 -1.88 -2.37; Zn -1.24 2.48 1.22; O -0.94 1.17 2.67; O 0.45 -3.03 -0.55; O 2.02 -0.89 -2.30; Zn 3.15 -0.60 -0.73; Hf -2.77 -0.19 -1.77; O -0.47 3.26 -0.38; O -1.91 -2.12 -1.87", "imaginary_wavenumber_cm⁻¹": 561}, "end": {"hydrogen_is": "a hydroxyl", "hydrogen": [{"nearest_O_Å": 0.981, "next_O_Å": 2.0, "between_those_O_Å": 2.97, "nearest_O's_metals": "Zn at 2.09 Å (5 O), Hf at 2.11 Å (7 O), Hf at 2.23 Å (7 O)", "Bader_charge_e": 0.59}]}, "end_over_the_start_eV": {"r²SCAN": 0.11, "HSE06": 0.1, "DD-PBE0": 0.1, "HISS": 0.05, "HSE06, relaxed": 0.1}, "barrier_eV": {"r²SCAN": 0.31, "HSE06": 0.31, "DD-PBE0": 0.31, "HISS": 0.34, "HSE06, relaxed": 0.31}, "barrier's_range_across_methods": {"eV": 0.03, "percent_of_their_mean": 11}, "zero-point_change_eV": -0.11, "rates": {"100 °C": {"prefactor_THz": 200.0, "log10_of_the_rate_per_second": {"r²SCAN": 10.1, "HSE06": 10.2, "DD-PBE0": 10.1, "HISS": 9.7, "HSE06, relaxed": 10.1}, "range_in_decades": 0.5, "H's_rate_over_D's": 3.5}, "250 °C": {"prefactor_THz": 74.0, "log10_of_the_rate_per_second": {"r²SCAN": 10.9, "HSE06": 10.9, "DD-PBE0": 10.9, "HISS": 10.6, "HSE06, relaxed": 10.9}, "range_in_decades": 0.3, "H's_rate_over_D's": 2.5}, "400 °C": {"prefactor_THz": 43.0, "log10_of_the_rate_per_second": {"r²SCAN": 11.3, "HSE06": 11.3, "DD-PBE0": 11.3, "HISS": 11.1, "HSE06, relaxed": 11.3}, "range_in_decades": 0.3, "H's_rate_over_D's": 2.1}}}, {"hop": "the proton moves to another O", "saddles_on_the_way": 1, "H_moves_Å": [1.67], "film's_change": {"furthest_move": "O by 0.42 Å", "bonds_made": "1 Zn–O"}, "saddle": {"its_unstable_mode_moves_most": "H", "hydrogen": [{"nearest_O_Å": 1.24, "next_O_Å": 1.26, "between_those_O_Å": 2.5, "nearest_O's_metals": "Zn at 2.03 Å (5 O), In at 2.28 Å (6 O), Hf at 2.39 Å (7 O), In at 2.40 Å (5 O)", "Bader_charge_e": 0.6}], "atoms_within_3.5_Å_of_the_moving_H_xyz": "H 0.00 0.00 0.00; O -0.82 0.40 0.84; O 0.83 -0.40 -0.86; Zn 2.23 0.46 0.14; O -1.67 -0.39 -1.62; O -0.64 -2.13 0.92; Zn -1.66 1.77 -0.41; Zn -0.06 0.42 -2.43; O 1.25 2.29 0.20; In 0.11 -0.90 2.47; O 1.99 -1.18 1.47; Hf -2.56 -1.04 0.06; In 1.21 -2.49 -0.26; O -0.54 2.45 -1.80; In -0.68 2.38 2.20; O 0.32 1.02 3.32", "imaginary_wavenumber_cm⁻¹": 1108}, "end": {"hydrogen_is": "a hydroxyl", "hydrogen": [{"nearest_O_Å": 0.973, "next_O_Å": 2.09, "between_those_O_Å": 2.82, "nearest_O's_metals": "Zn at 2.09 Å (5 O), In at 2.31 Å (5 O), In at 2.39 Å (6 O), Hf at 2.48 Å (7 O)", "Bader_charge_e": 0.57}]}, "end_over_the_start_eV": {"r²SCAN": -0.13, "HSE06": -0.09, "DD-PBE0": -0.09, "HISS": -0.09, "HSE06, relaxed": -0.09}, "barrier_eV": {"r²SCAN": 0.44, "HSE06": 0.53, "DD-PBE0": 0.54, "HISS": 0.64, "HSE06, relaxed": 0.53}, "barrier's_range_across_methods": {"eV": 0.2, "percent_of_their_mean": 38}, "zero-point_change_eV": -0.13, "rates": {"100 °C": {"prefactor_THz": 570.0, "log10_of_the_rate_per_second": {"r²SCAN": 8.8, "HSE06": 7.6, "DD-PBE0": 7.5, "HISS": 6.1, "HSE06, relaxed": 7.6}, "range_in_decades": 2.7, "H's_rate_over_D's": 5.8}, "250 °C": {"prefactor_THz": 130.0, "log10_of_the_rate_per_second": {"r²SCAN": 9.9, "HSE06": 9.0, "DD-PBE0": 8.9, "HISS": 7.9, "HSE06, relaxed": 9.0}, "range_in_decades": 2.0, "H's_rate_over_D's": 3.3}, "400 °C": {"prefactor_THz": 62.0, "log10_of_the_rate_per_second": {"r²SCAN": 10.5, "HSE06": 9.8, "DD-PBE0": 9.8, "HISS": 9.0, "HSE06, relaxed": 9.8}, "range_in_decades": 1.5, "H's_rate_over_D's": 2.5}}}, {"hop": "the proton moves to another O", "saddles_on_the_way": 2, "H_moves_Å": [3.79], "film's_change": {"furthest_move": "Zn by 1.01 Å", "move_over_0.5_Å": "1 Zn and 2 O", "bonds_broken": "1 In–O and 3 Zn–O", "bonds_made": "1 In–O and 2 Zn–O"}, "saddle": {"its_unstable_mode_moves_most": "H", "hydrogen": [{"nearest_O_Å": 0.975, "next_O_Å": 2.05, "between_those_O_Å": 2.71, "nearest_O's_metals": "Hf at 2.01 Å (5 O), Hf at 2.20 Å (7 O)", "Bader_charge_e": 0.61}], "atoms_within_3.5_Å_of_the_moving_H_xyz": "H 0.00 0.00 0.00; O 0.17 0.68 -0.68; O -1.53 -1.36 -0.14; O 0.73 0.02 2.23; Zn -1.82 -0.41 1.54; Zn 0.13 -2.19 -1.06; Hf 1.80 0.44 -1.81; O -1.77 1.47 1.20; Hf -1.50 2.12 -0.77; O 2.05 -1.60 -1.29; In -0.02 2.12 2.01; O 3.03 0.66 -0.10; Zn -2.89 -0.50 -1.30; O 0.11 3.25 0.09; O -1.91 0.89 -2.53; O -1.14 -1.92 2.62; In 2.79 0.48 2.00; O 0.83 -0.28 -3.37", "imaginary_wavenumber_cm⁻¹": 434}, "end": {"hydrogen_is": "a hydroxyl", "hydrogen": [{"nearest_O_Å": 0.975, "next_O_Å": 1.95, "between_those_O_Å": 2.8, "nearest_O's_metals": "In at 2.25 Å (6 O), In at 2.31 Å (6 O), Hf at 2.32 Å (7 O)", "Bader_charge_e": 0.59}]}, "end_over_the_start_eV": {"r²SCAN": -0.17, "HSE06": -0.05, "DD-PBE0": -0.06, "HISS": 0.05, "HSE06, relaxed": -0.06}, "barrier_eV": {"r²SCAN": 0.56, "HSE06": 0.61, "DD-PBE0": 0.61, "HISS": 0.64, "HSE06, relaxed": 0.62}, "barrier's_range_across_methods": {"eV": 0.08, "percent_of_their_mean": 14}, "zero-point_change_eV": -0.04, "rates": {"100 °C": {"prefactor_THz": 13.0, "log10_of_the_rate_per_second": {"r²SCAN": 5.5, "HSE06": 4.9, "DD-PBE0": 4.9, "HISS": 4.4, "HSE06, relaxed": 4.8}, "range_in_decades": 1.1, "H's_rate_over_D's": 1.6}, "250 °C": {"prefactor_THz": 10.0, "log10_of_the_rate_per_second": {"r²SCAN": 7.6, "HSE06": 7.1, "DD-PBE0": 7.2, "HISS": 6.8, "HSE06, relaxed": 7.1}, "range_in_decades": 0.8, "H's_rate_over_D's": 1.5}, "400 °C": {"prefactor_THz": 9.6, "log10_of_the_rate_per_second": {"r²SCAN": 8.8, "HSE06": 8.4, "DD-PBE0": 8.4, "HISS": 8.2, "HSE06, relaxed": 8.4}, "range_in_decades": 0.6, "H's_rate_over_D's": 1.4}}}]}, {"charge": "−1", "start": {"hydrogen_is": "H on metal", "hydrogen": [{"nearest_O_Å": 2.376, "its_metals": "In at 1.79 Å (5 O), Hf at 2.11 Å (6 O)", "Bader_charge_e": -0.48}]}, "search": "22 relaxations at neighbouring places, 16 NEBs and 22 saddles", "ionising": "It can give electrons to the conduction band, as it becomes a hydroxyl. In r²SCAN the lowest such way found has its top 0.90 eV over the start. That is only an upper bound, and has no rate, since the band lies well over its true edge at this k-point.", "hops": [{"hop": "H moves among the metals", "saddles_on_the_way": 1, "H_moves_Å": [2.87], "film's_change": {"furthest_move": "O by 1.37 Å", "move_over_0.5_Å": "5 O", "bonds_broken": "2 In–O, 1 Hf–O and 2 Zn–O", "bonds_made": "2 In–O"}, "saddle": {"its_unstable_mode_moves_most": "H", "hydrogen": [{"nearest_O_Å": 2.02, "its_metals": "In at 1.68 Å (4 O)", "Bader_charge_e": -0.25}], "atoms_within_3.5_Å_of_the_moving_H_xyz": "H 0.00 0.00 0.00; In -0.16 1.59 0.52; O 0.32 -1.30 -1.51; O -0.27 -1.97 1.56; O 0.50 0.76 2.49; Zn 0.13 -2.77 -0.19; O -2.66 0.62 -0.75; In 0.57 0.44 -2.74; O -0.48 2.19 -1.76; In -2.11 -1.17 -1.82; In 2.48 -1.47 -1.32; O 1.56 2.88 0.18; Hf 0.53 -1.14 3.20; O 2.34 1.38 -2.16; Zn -2.16 -2.33 1.43", "imaginary_wavenumber_cm⁻¹": 125}, "end": {"hydrogen_is": "H on metal", "hydrogen": [{"nearest_O_Å": 2.382, "its_metals": "In at 1.83 Å (5 O), In at 2.37 Å (5 O)", "Bader_charge_e": -0.44}]}, "end_over_the_start_eV": {"r²SCAN": 0.31, "HSE06": 0.3, "DD-PBE0": 0.29, "HISS": 0.24, "HSE06, relaxed": 0.29}, "barrier_eV": {"r²SCAN": 0.57, "HSE06": 0.52, "DD-PBE0": 0.52, "HISS": 0.46, "HSE06, relaxed": 0.52}, "barrier's_range_across_methods": {"eV": 0.11, "percent_of_their_mean": 22}, "zero-point_change_eV": 0.01, "rates": {"100 °C": {"prefactor_THz": 3.1, "log10_of_the_rate_per_second": {"r²SCAN": 4.8, "HSE06": 5.5, "DD-PBE0": 5.5, "HISS": 6.3, "HSE06, relaxed": 5.4}, "range_in_decades": 1.6, "H's_rate_over_D's": 1.2}, "250 °C": {"prefactor_THz": 3.5, "log10_of_the_rate_per_second": {"r²SCAN": 7.0, "HSE06": 7.5, "DD-PBE0": 7.5, "HISS": 8.2, "HSE06, relaxed": 7.5}, "range_in_decades": 1.1, "H's_rate_over_D's": 1.2}, "400 °C": {"prefactor_THz": 3.8, "log10_of_the_rate_per_second": {"r²SCAN": 8.3, "HSE06": 8.7, "DD-PBE0": 8.7, "HISS": 9.2, "HSE06, relaxed": 8.7}, "range_in_decades": 0.9, "H's_rate_over_D's": 1.1}}}, {"hop": "from H on metal to a hydroxyl", "saddles_on_the_way": 2, "H_moves_Å": [2.42], "film's_change": {"furthest_move": "O by 1.72 Å", "move_over_0.5_Å": "6 O and 2 In", "bonds_broken": "6 In–O and 2 Zn–O", "bonds_made": "2 In–O and 1 Zn–O"}, "saddle": {"its_unstable_mode_moves_most": "H", "hydrogen": [{"nearest_O_Å": 1.497, "its_metals": "In at 1.85 Å (4 O), In at 2.38 Å (4 O)", "Bader_charge_e": -0.08}], "atoms_within_3.5_Å_of_the_moving_H_xyz": "H 0.00 0.00 0.00; O -0.37 1.45 -0.11; In 0.93 -1.24 -1.02; O -2.02 -0.40 1.15; In 1.28 -0.30 1.98; O 2.36 0.49 -1.23; Hf -2.11 1.67 1.15; O 2.06 -1.91 0.83; In 1.69 2.37 -0.40; In -1.44 2.09 -1.80; O 2.23 1.58 1.53; O 0.42 -0.17 -3.13; O -3.00 0.72 -0.89; O -1.84 -1.54 -2.17; Hf -2.90 -1.41 -0.47; O -0.71 2.08 2.45", "imaginary_wavenumber_cm⁻¹": 971}, "end": {"hydrogen_is": "a hydroxyl", "hydrogen": [{"nearest_O_Å": 0.97, "next_O_Å": 2.17, "between_those_O_Å": 2.6, "nearest_O's_metals": "In at 2.18 Å (5 O), Hf at 2.29 Å (7 O), In at 2.33 Å (6 O)", "Bader_charge_e": 0.55}], "trapped_electrons": {"of_the_highest_filled_level": "In with 3 O has 17% (and gains 0.70 e), In with 3 O has 14% (and gains 0.52 e)", "closest_of_those_metals": "In–In at 2.85 Å, against 3.38 in the perfect film"}}, "end_over_the_start_eV": {"r²SCAN": -0.19, "HSE06": -0.4, "DD-PBE0": -0.39, "HISS": -0.39, "HSE06, relaxed": -0.41}, "barrier_eV": {"r²SCAN": 1.03, "HSE06": 1.0, "DD-PBE0": 1.01, "HISS": 1.14, "HSE06, relaxed": 1.0}, "barrier's_range_across_methods": {"eV": 0.15, "percent_of_their_mean": 14}, "zero-point_change_eV": -0.06, "rates": {"100 °C": {"prefactor_THz": 1300.0, "log10_of_the_rate_per_second": {"r²SCAN": 1.2, "HSE06": 1.7, "DD-PBE0": 1.4, "HISS": -0.3, "HSE06, relaxed": 1.6}, "range_in_decades": 2.0, "H's_rate_over_D's": 2.9}, "250 °C": {"prefactor_THz": 700.0, "log10_of_the_rate_per_second": {"r²SCAN": 4.9, "HSE06": 5.2, "DD-PBE0": 5.1, "HISS": 3.8, "HSE06, relaxed": 5.2}, "range_in_decades": 1.4, "H's_rate_over_D's": 2.0}, "400 °C": {"prefactor_THz": 540.0, "log10_of_the_rate_per_second": {"r²SCAN": 7.0, "HSE06": 7.3, "DD-PBE0": 7.2, "HISS": 6.2, "HSE06, relaxed": 7.3}, "range_in_decades": 1.1, "H's_rate_over_D's": 1.7}}}]}], "note_on_the_runs": "A run of rough relaxations has up to four, with the time of all and the steps of the longest.", "run_times": ["rough r²SCAN relaxations of a search, in our DFT code, 12 runs (146 atoms): 217 to 1,464 s each on 4 vCPUs (AMD EPYC, Intel Xeon).", "rough r²SCAN bands, with their saddles and descents, in our DFT code, 61 runs (146 atoms): 199 to 6,556 s each on 4 vCPUs (AMD EPYC, Intel Xeon).", "r²SCAN saddle search and single point, in our DFT code, 6 runs (146 atoms): 262 to 769 s each on 8 vCPUs (AMD EPYC, Intel Xeon).", "single points in HSE06, DD-PBE0, HISS, with the search for lower states, in our DFT code, 10 runs (146 atoms): 42 to 63 s each on one H100.", "HSE06 saddle search and single point, in our DFT code, 5 runs (146 atoms): 28 to 36 s each on one H100.", "r²SCAN relaxation and single point, in our DFT code, 5 runs (146 atoms): 289 to 809 s each on 8 vCPUs (AMD EPYC, Intel Xeon).", "HSE06 relaxation and single point, in our DFT code, 5 runs (146 atoms): 23 to 33 s each on one H100.", "the whole cell's rough r²SCAN force constants, by finite differences, in our DFT code, 7 runs (146 atoms): 155 to 188 s each on one H100."]}